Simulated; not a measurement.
{"formula": "Sr3InAlO6", "space_group": "R-3c", "property": "large polarons", "method": {"name": "r²SCAN, by Fröhlich's model and Feynman's solution of it, from the band masses, the Born charges and the vibrations at Γ", "program": "dft", "known_error": "In our tests on six simple semiconductors and halides, the electrons' coupling lay within 20% of the value that follows from measurements in five (listed by Devreese, arXiv:cond-mat/0004497) and was half of it in CuCl (whose measured phonon we took from memory), and holes, edges of d or f bands and compounds of Pb, Bi or Po weren't tested."}, "notes": ["Spin–orbit coupling is left out. Where an edge is made of the levels of In, other than s levels, it can change that carrier's mass severalfold, and the other values change with the mass.", "Masses are in electron masses, at the polar phonons' energy from each band edge, and α is the Fröhlich coupling. The model leaves out short-range forces, which can trap a carrier whatever its α.", "Here k is in the reciprocal vectors of the cell that is given.", "The remaining notes are on the crystal's structure and ground state.", "The gap in r²SCAN is typically 20 to 30% too narrow, by our tests."], "caution": "Some of these results are doubtful; see the notes after them.", "structure": {"cell": {"a": 9.662, "c": 11.027}, "sites": [["Sr", "18e", 0.364, 0, 0.25], ["In", "6a", 0, 0, 0.25], ["Al", "6b", 0, 0, 0], ["O", "36f", 0.0201, 0.1694, 0.3922]], "relaxed_in": "r²SCAN", "starting_structure": "a guess, made by putting other elements into another crystal's structure, and relaxing or resizing it with learned potentials"}, "values": {"electron_frohlich_coupling": 1.82, "electron_polaron_binding_meV": 120, "electron_polaron_mass_m_e": 0.57, "hole_frohlich_coupling": null, "hole_polaron_binding_meV": null, "hole_polaron_mass_m_e": null, "mean_longitudinal_polar_phonon_meV": 64}, "ground_state": {"method": "r²SCAN", "program": "dft", "energy_above_hull_meV_per_atom": 9, "magnetic_order": "none"}, "notes_on_the_results": {"notes": ["ε∞ is 3.69 and ε₀ is 12.8, and 1/ε∞ − 1/ε₀, as a mean over directions, is 0.193. The longitudinal polar modes that screen most lie between 39 and 77 meV.", "Electrons, at Γ: the conductivity mass is 0.40, and α uses ⟨√m⟩² = 0.41. Summed over the polar modes, α is 1.82, and with a mean phonon of 64 meV the length √(ħ/2mω) is 12.1 Å. The polaron is bound by 120 meV, and its mass is 0.57.", "Holes, at the zone-boundary point k = (0.5, 0.5, 0): the conductivity mass is 4.3, and α uses ⟨√m⟩² = 5.6, over 2 bands. Summed over the polar modes, α is 6.74, and with a mean phonon of 64 meV the length √(ħ/2mω) is 3.3 Å. The polaron is bound by 497 meV, and its mass is 160. With the band's anisotropy, the coupling is taken to add to the polaron's mass as α = 8.19 would in a round band. The bands' mixing, which is left out, would make the polaron heavier. By direction and band, the masses run from about 1.6 to 26 or more, so one mass stands for them only roughly. The polaron's binding and mass are unsure, since so strongly coupled a carrier may well trap itself and hop, which a large polaron's model doesn't describe. None of these numbers for the holes counts as a value, since in r²SCAN another valley at a point near k = (0, 1, 0.4), or a flat stretch of the band, lies within 0.05 eV of their edge, and the model leaves that out."]}, "run_times": {"this_property": ["r²SCAN DFPT Γ-point phonons, permittivity and Born charges with their ground state (22 atoms, 32 k-points, further k-points of its own for the field's response): 42 s on 16 vCPUs (Intel Xeon).", "r²SCAN single point with band energies, 2 runs (22 atoms, 32 k-points): 12 s (bands at 56 k-points) and 14 s (bands at 105 k-points) on 16 vCPUs (AMD EPYC).", "r²SCAN single point with band energies (22 atoms, 32 k-points, bands at 6 k-points): 11 s on 4 vCPUs (AMD EPYC).", "Together these used 19 vCPU-minutes."]}}